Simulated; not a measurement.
{"property": "adsorption energy", "adsorbate": "RuCp2", "adsorbate_name": "bis(cyclopentadienyl)ruthenium", "adsorbate_formula": "C10H10Ru", "surface": "bare α-MoO₃(010)", "series": ["Adsorption of compounds of Ru on bare α-MoO₃(010), changing the ligands", "Adsorption of RuCp2 on bare oxides, changing the oxide"], "definition": "The energy of the slab with one adsorbate, less those of the relaxed clean slab and the free adsorbate, so that a negative one means binding. It has no zero-point, thermal or spin–orbit term.", "method": "Plane-wave PAW DFT, with a dipole correction and Gaussian smearing of 0.01 eV, extrapolated to none. r²SCAN+rVV10 relaxed the slabs at a cutoff of 570 eV with a shifted 2×2 mesh. rev-vdW-DF2, RPBE-D3 and HSE06-D3 are self-consistent single points on those structures, at 510 eV. D3 is the dftd3 library's, with zero damping for RPBE and Becke–Johnson damping for HSE06. The free adsorbate is in a box, at Γ, relaxed from a conformer that the learned potential OrbMol chose. The DFT code's cutoffs are the middle of a smooth edge, and its single points have its search for lower electronic states. Its runs with the adsorbate are spin-polarised, with a free moment. This state may have a partly filled band, so it and the clean slab also had single points with a shifted 4×4 mesh. Those lower its energy in r²SCAN+rVV10 by 0.06 eV (7% of the first value), and give the values here. The structures were relaxed on the first mesh, from which the levels, moments and other properties come too. The lowest few structures were ranked again on the denser mesh, which gives the other relaxed structures' energies.", "slab": "The slab was cut from the bulk crystal, with one double layer of octahedra, of which the lower Mo and two in three of their O are held. Its cell has 54 O and 18 Mo, and one adsorbate on one side, which is 0.77 per nm².", "search": "The learned potential PET-MAD with D3 and another learned potential proposed poses from 240 starts and 48 further moves. DFT took a few steps in 13 trials, and went on to relax 5. The search was for the whole molecule, and didn't look for its reactions, whose products may lie much lower. A further search with PET-MAD, from 80 more starts, let the molecule's ligands slip on its metal, and DFT's trials include its best whole poses. Starts were put in contact, so a barrier may lie between the gas and a structure here.", "known_errors": "Against 25 measured energies of small molecules on bare MgO, TiO₂ and ZnO, r²SCAN+rVV10 passed our check. It missed them by 0.12 eV on average (20% of their mean), always binding too strongly, and changes between like cases by 0.08 eV (23%). The other methods' errors in the energies were 9% in rev-vdW-DF2, 17% in RPBE-D3, 24% in HSE06-D3 and 19% in ωB97M-V. None of those adsorbates had Ru, so this case counts as unchecked. In 76 adsorptions of molecules on silicon and, less often, its oxide and nitride, mostly weak ones, the mean differences from our values corrected to CCSD(T) were 8% (0.05 eV) for r²SCAN+rVV10, 10% for rev-vdW-DF2, 12% for ωB97M-V, 15% for RPBE-D3 and 17% for HSE06-D3. In 70 random cases, two searches that were at least as thorough as this one differed by over 0.05 eV in five (by up to 1.2 eV, or about 50%), and in a sixth only one of them found a minimum with the molecule whole. So a lower structure is missed in a few per cent or more. In 25 cases, 1.3 to 2 times the area moved the energy by 0.02 eV on average (1%), and 0.19 at most. In 27 cases on nine crystalline faces, a slab half as thick again moved it by 0.01 eV on average (1%) and 0.08 at most, but on rutile TiO₂(110) the thickness moved it by up to 0.3 eV (12%).", "notes": ["The face's indices are those of the setting Pbnm. The slab is one sheet, which is too thin for a step that removes Mo."], "doubts": ["Some of these results are doubtful; see the notes after them."], "adsorption_energy_eV": {"r²SCAN+rVV10": -0.83, "rev-vdW-DF2": -0.77, "RPBE-D3": -0.77, "HSE06-D3": null}, "why_null": {"HSE06-D3": "It was run only on the first mesh, which is too coarse for this state."}, "agreement": "The 3 functionals agree on the sign. They span 0.06 eV, or 7% of r²SCAN+rVV10's value.", "energy_from_the_free_adsorbate_on_the_first_mesh_which_is_too_coarse_eV": {"r²SCAN+rVV10": -0.77, "rev-vdW-DF2": -0.71, "RPBE-D3": -0.72, "HSE06-D3": -0.45}, "log10_of_the_desorption_rate_per_s": {"about": "Only an estimate, which takes the binding energy for the barrier. Its prefactor of 1e16 per second is assumed, and could be off by two or three powers of ten. Each 0.1 eV of error in the energy is about another, and r²SCAN+rVV10 mostly binds too strongly, so the true rate is probably higher, and may lie outside the range. A reaction may come first.", "150 °C": {"r²SCAN+rVV10": 6, "range_over_the_functionals": [6, 7]}, "300 °C": {"r²SCAN+rVV10": 9, "range_over_the_functionals": [9, 9]}}, "in_r²SCAN+rVV10": {"geometry": {"about": "A bond here is a distance within 0.4 Å of the sum of two covalent radii, or 0.3 Å with H.", "binding": "No atom of it is within bonding distance of the surface, and it has no ordinary hydrogen bond.", "pair_that_comes_nearest_to_a_bond_ang": {"adsorbate Ru to surface O": 3.6}, "height_of_its_lowest_C_over_the_outermost_O_ang": 1.79, "its_most_changed_bonds_free_and_adsorbed_ang": {"Ru–C": [[2.177, 2.189], [2.178, 2.189], [2.177, 2.188], [2.178, 2.188]]}, "largest_move_in_the_slab_but_for_H_ang": {"O": 0.07}, "shortest_distance_to_its_periodic_images_ang": 7.35}, "parts_of_the_energy_on_the_first_mesh_eV": {"straining_the_slab": 0.05, "straining_the_adsorbate": 0.01, "joining_the_two_in_those_shapes": -0.83}, "rVV10's_term_within_the_whole_eV": -0.42, "bader_charges_e": {"net_on_the_adsorbate's_atoms": 0.48}, "dipole_of_the_free_adsorbate_debye": 0.0, "shift_of_the_vacuum_level_on_adsorption_eV": -1.6, "moments_muB": {"free_adsorbate": 0.0, "clean_slab": 0.0, "slab_with_the_adsorbate": 0.0, "of_which_on_the_adsorbate_by_hirshfeld": -0.42, "largest_on_an_atom_of_the_slab": {"Mo": 0.04}}, "structure": {"about": "In Å, from the slab's nearest atom, with z along the outward normal.", "cell_ang": [[11.036, 0.0, 0.0], [0.0, 11.71, 0.0], [0.0, 0.0, 27.0]], "adsorbate": ["Ru 0.01 -1.97 3.01", "C -1.81 -1.25 3.98", "C -1.81 -2.68 3.99", "C -1.81 -3.13 2.63", "C -1.81 -1.98 1.79", "C -1.81 -0.82 2.62", "H -1.81 -0.61 4.85", "H -1.81 -3.31 4.86", "H -1.80 -4.15 2.29", "H -1.80 -1.98 0.72", "H -1.80 0.21 2.28", "C 1.83 -2.68 3.98", "C 1.83 -1.25 3.98", "C 1.82 -0.81 2.62", "C 1.82 -1.97 1.79", "C 1.82 -3.13 2.63", "H 1.82 -3.31 4.86", "H 1.82 -0.61 4.85", "H 1.81 0.21 2.27", "H 1.80 -1.97 0.71", "H 1.81 -4.15 2.29"], "nearest_atoms_of_the_slab": ["O 0.00 0.00 0.00", "O 3.68 -0.04 0.00", "O -3.68 -0.04 0.00", "O 0.00 -4.03 -0.01", "O -3.66 -3.99 0.00", "O 3.67 -3.99 0.00", "O 0.00 -2.07 -1.82", "O 3.67 -2.07 -1.86", "O -3.67 -2.07 -1.86", "O 1.84 -0.18 -2.20", "O -1.84 -0.18 -2.20", "Mo 0.00 -3.82 -1.67", "Mo 3.68 -3.82 -1.66", "Mo -3.68 -3.82 -1.66", "O 1.84 -4.08 -2.21", "O -1.84 -4.08 -2.21", "Mo 0.00 0.11 -1.67", "Mo 3.68 0.10 -1.67", "Mo -3.68 0.10 -1.67"]}}, "orbital_levels_from_the_vacuum_eV": {"about": "A thin slab's edges differ from a thick crystal's, and may be those of either face. An empty level within 1.2 eV of the vacuum is left out.", "r²SCAN+rVV10": {"clean_slab_over_the_whole_zone": {"highest_filled": -8.9, "lowest_empty": -6.58}, "free_adsorbate": {"highest_filled": -4.82}, "clean_slab_on_the_mesh": {"highest_filled": -9.01, "lowest_empty": -6.4}, "with_the_adsorbate_on_the_mesh": {"highest_filled": -4.96, "lowest_empty": -4.94, "shares_of_those_on_the_adsorbate": [0.55, 0.44]}}, "HSE06": {"clean_slab_over_the_whole_zone": {"highest_filled": -9.62, "lowest_empty": -6.35}, "free_adsorbate": {"highest_filled": -5.63}, "clean_slab_on_the_mesh": {"highest_filled": -9.74, "lowest_empty": -6.15}, "with_the_adsorbate_on_the_mesh": {"highest_filled": -5.1, "lowest_empty": -5.05, "shares_of_those_on_the_adsorbate": [0.62, 0.37]}}}, "notes_on_the_results": {"doubts": ["In HSE06, the DFT code gave the warning gap_may_close for the slab with the adsorbate.", "With the adsorbate the slab has little or no gap in r²SCAN+rVV10, so the energy may depend more than usual on the cell, the mesh and the functional."]}, "runs_below": "They are those on the slab with its adsorbate, and any that ran out of memory. The references' had like inputs, and are left out with their warnings. The first steps were stopped after six on purpose, which the DFT code can call a failure.", "run_times": ["relaxations with a learned potential, and not DFT (93 atoms): 28 s on one shared H100.", "search for poses with the learned potential PET-MAD-S 1.6.0 and D3, 2 runs (93 atoms): 1,407 to 1,447 s each on 16 vCPUs (AMD EPYC).", "r²SCAN+rVV10 first steps from several poses in the DFT code, 4 runs (93 atoms): 451 to 1,852 s each on 8 vCPUs (AMD EPYC, Intel Xeon).", "r²SCAN+rVV10 relaxation, 7 runs (93 atoms): 72 to 1,095 s each on 8 vCPUs (AMD EPYC).", "r²SCAN+rVV10 single point, 3 runs (93 atoms): 757 to 1,466 s each on 8 vCPUs (AMD EPYC, Intel Xeon).", "run in the DFT code that needed more memory: 1,364 s on 8 vCPUs (Intel Xeon).", "r²SCAN+rVV10 single point (93 atoms): 482 s on 16 vCPUs (AMD EPYC).", "rev-vdW-DF2 and RPBE single points (93 atoms): 955 s on 8 vCPUs (Intel Xeon).", "run in the DFT code that needed more memory: 8,912 s on 16 vCPUs (Intel Xeon).", "HSE06 single point (93 atoms): 5,780 s on 32 vCPUs (Intel Xeon).", "r²SCAN+rVV10 single point, 2 runs (93 atoms): 278 to 505 s each on 32 vCPUs (AMD EPYC, Intel Xeon).", "rev-vdW-DF2 single point (93 atoms): 182 s on 32 vCPUs (AMD EPYC).", "RPBE single point (93 atoms): 282 s on 32 vCPUs (Intel Xeon)."]}